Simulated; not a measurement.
{"material": "CuSe₂ on GaN(000-1)", "family": "contacts to nitride semiconductors", "design": {"semiconductor": "GaN", "face": "(000-1)", "contact": "CuSe2"}, "name": "CuSe₂ on GaN(000-1)", "semiconductor": "GaN", "semiconductor_face": "(000-1)", "contact": "CuSe2", "contact_structure": "relaxed from COD 4105298", "contact_space_group": "Pnnm", "spin": "none, so any magnetic order is left out", "terminating_element": null, "segregated_element": null, "method": "Periodic cells of alternating semiconductor and contact, each with two interfaces and its own orientation of the contact, which takes the strain. The learned potential PET-MAD chose each cell's endings and arrangement. Our DFT code then relaxed all but the semiconductor's middle in r²SCAN (PAW, 480 eV). A barrier joins r²SCAN's Fermi level to the bulk's HSE06 band edges through the electrostatic potential in that middle, with spin–orbit coupling in the valence edge. It is the named face's, and the interface energy is the mean of that face's and the opposite one's. The interface energy is against the bulk semiconductor and the strained contact, whose strain energy is the learned potential's, at the chemical potentials given, which are in the middle of any range that is left free, and against the pure element for any added atoms. That with no reservoir has each cell at the potentials that favour it least, of those that the two crystals allow. A relaxation has settled once its forces are under 0.12 eV/Å and the next step promises under 0.03 eV, or once they are under 0.35 eV/Å and two steps have gained under 0.03 eV.", "check_against_measurements": {"summary": "This method failed its comparison with measurements on such contacts. Against published electron barriers of 13 contacts on GaN and AlN, it was 1.16 eV off (root mean square), though studies of n-type and p-type layers differ by more than that among themselves. Within one study, the difference between two contacts was 1.00 eV off, which is worse than the 0.42 eV of predicting none. AlGaN₂, BN, most compounds and interface energies are unchecked. That comparison came before the search was made to favour stoichiometric faces, and a rerun of most of its cases was still worse than predicting none. The calculated gaps of GaN and AlN are 3.15 and 5.61 eV, against a measured 3.43 (Liu et al., MRS Proceedings) and 6.02 (Physical Review B 82, 075208, 2010). So these values are this method's, and aren't known to be a real contact's.", "properties": {}}, "notes": ["with one cell, the barrier is that of the arrangement found, and another search could give a different one", "on this polar face the barrier is rough, as the potential's slope in the semiconductor's middle is followed in a straight line to the face", "every interface is clean and at 0 K; the search lets the outer 3 to 4 Å of each crystal mix, which for a reactive metal can take up most or all of the contact, as that may be only 11 Å thick", "the search is short and can miss the lowest arrangement, and the barriers have no image lowering or band bending", "the k-mesh is shifted to leave out the zone's centre, so states at a band's very edge aren't sampled; a negative barrier means that the Fermi level lies in the band, and its size is rough", "VASP supplied the band edges' small steps from the k-mesh to the true extrema, and the spin–orbit shift", "in choosing the cells, any more or less N than a stoichiometric face has was priced at whichever end of the semiconductor's range of chemical potentials favours it least", "the search could add or remove outer atoms, so the element that meets the contact needn't be the one that usually ends this face"], "electron_barrier_eV": 2.15, "hole_barrier_eV": 1.01, "hse06_band_gap_eV": 3.15, "interface_energy_J_per_m2": 1.11, "interface_energy_with_no_reservoir_J_per_m2": 1.39, "values_are": "means over the cells", "cells_without_a_result": 0, "barrier_standard_error_eV": 0.27, "barrier_standard_error_is": "from the 0.27 eV by which such a contact's cells usually scatter", "chemical_potentials_against_the_elements_eV": {"Ga": -0.65, "N": -0.65, "Cu": -0.2, "Se": -0.1}, "cells": [{"contact_face": "(100)", "contact_strains_percent": [3.0, -2.4], "area_angstrom2": 70.4, "formula": "Cu16Ga67N64Se37", "electron_barrier_eV": 2.15, "hole_barrier_eV": 1.01, "interface_energy_J_per_m2": 1.11, "rough_electron_barrier_at_the_opposite_face_eV": 0.65, "k_mesh": [4, 2, 1], "largest_force_eV_per_angstrom": 0.106, "relaxation_settled": true, "thickest_mixed_layer_angstrom": 0.1, "contact_atoms": 53, "contact_atoms_over_3.6_angstrom_from_the_semiconductors": 39, "structure_from_the_learned_potential": {"lattice_angstrom": [[6.377, 0.0, 0.0], [0.0, 11.045, 0.0], [-1.054, 0.571, 38.718]], "species": ["Se", "Cu", "Se", "Se", "Se", "Se", "Se", "Cu", "Cu", "Se", "Se", "Se", "Se", "Se", "Se", "Se", "Ga", "Ga", "Ga", "Ga", "Ga", "Ga", "Ga", "Ga", "N", "N", "N", "N", "N", "N", "N", "N", "Ga", "Ga", "Ga", "Ga", "Ga", "Ga", "Ga", "Ga", "N", "N", "N", "N", "N", "N", "N", "N", "Ga", "Ga", "Ga", "Ga", "Ga", "Ga", "Ga", "Ga", "N", "N", "N", "N", "N", "N", "N", "N", "Ga", "Ga", "Ga", "Ga", "Ga", "Ga", "Ga", "Ga", "N", "N", "N", "N", "N", "N", "N", "N", "Ga", "Ga", "Ga", "Ga", "Ga", "Ga", "Ga", "Ga", "N", "N", "N", "N", "N", "N", "N", "N", "Ga", "Ga", "Ga", "Ga", "Ga", "Ga", "Ga", "Ga", "N", "N", "N", "N", "N", "N", "N", "N", "Ga", "Ga", "Ga", "Ga", "Ga", "Ga", "Ga", "Ga", "N", "N", "N", "N", "N", "N", "N", "N", "Ga", "Ga", "Ga", "Ga", "Ga", "Ga", "Ga", "Ga", "N", "N", "N", "N", "N", "N", "N", "N", "Cu", "Se", "Ga", "Ga", "Ga", "Se", "Se", "Se", "Se", "Se", "Cu", "Cu", "Se", "Se", "Se", "Se", "Se", "Cu", "Cu", "Cu", "Se", "Cu", "Se", "Se", "Se", "Se", "Se", "Se", "Cu", "Cu", "Cu", "Se", "Se", "Se", "Se", "Se", "Se", "Cu", "Cu", "Cu"], "cartesian_positions_angstrom": [[1.285, 4.001, -16.962], [1.833, 7.947, -17.286], [2.121, 0.783, -16.058], [0.828, 9.906, -16.202], [4.001, 7.8, -16.448], [3.708, 4.051, -16.53], [4.358, 11.089, -15.987], [4.057, 4.25, -13.517], [4.432, 9.919, -13.93], [6.407, 5.09, -13.2], [1.624, 3.286, -13.167], [3.166, 6.354, -13.108], [2.146, 9.797, -12.772], [6.338, 11.289, -13.057], [5.078, 7.876, -13.001], [4.285, 1.977, -12.964], [1.59, 2.787, -10.721], [6.363, 5.489, -10.717], [1.647, 8.361, -10.68], [4.732, 2.707, -10.693], [3.191, 5.577, -10.701], [6.341, 0.024, -10.644], [4.836, 8.271, -10.599], [3.133, -0.058, -10.696], [1.564, 6.482, -10.125], [1.585, 0.948, -10.079], [3.177, 3.728, -10.09], [6.34, 3.645, -10.093], [3.253, 9.172, -9.968], [4.805, 6.418, -10.038], [0.037, 9.225, -10.036], [4.72, 0.871, -10.019], [1.585, 6.45, -8.113], [6.364, 3.664, -8.111], [3.182, 3.694, -8.109], [1.596, 0.928, -8.095], [4.792, 6.429, -8.072], [0.019, 9.208, -8.061], [3.211, 9.192, -8.031], [4.759, 0.904, -8.068], [3.178, 5.53, -7.483], [1.592, 2.767, -7.485], [6.386, 5.505, -7.482], [1.602, 8.273, -7.457], [3.171, 11.037, -7.445], [4.81, 8.269, -7.447], [4.768, 2.758, -7.48], [0.0, 11.052, -7.466], [0.004, 5.515, -5.51], [1.596, 8.278, -5.494], [0.002, 0.005, -5.5], [1.593, 2.764, -5.513], [3.185, 5.523, -5.51], [4.793, 8.278, -5.488], [3.183, 0.001, -5.488], [4.779, 2.763, -5.51], [4.784, 6.434, -4.88], [6.382, 9.207, -4.874], [4.781, 0.921, -4.877], [6.375, 3.678, -4.881], [1.592, 6.438, -4.876], [3.192, 9.199, -4.875], [1.591, 0.926, -4.874], [3.186, 3.682, -4.882], [4.783, 6.443, -2.917], [6.377, 9.204, -2.917], [4.783, 0.92, -2.917], [6.377, 3.682, -2.917], [1.594, 6.443, -2.917], [3.188, 9.204, -2.917], [1.594, 0.92, -2.917], [3.188, 3.682, -2.917], [0.0, 5.522, -2.277], [1.594, 8.284, -2.277], [0.0, 0.0, -2.277], [1.594, 2.761, -2.277], [3.188, 5.522, -2.277], [4.783, 8.284, -2.277], [3.188, 0.0, -2.277], [4.783, 2.761, -2.277], [0.0, 5.522, -0.32], [1.594, 8.284, -0.32], [0.0, 0.0, -0.32], [1.594, 2.761, -0.32], [3.188, 5.522, -0.32], [4.783, 8.284, -0.32], [3.188, 0.0, -0.32], [4.783, 2.761, -0.32], [4.783, 6.443, 0.32], [6.377, 9.204, 0.32], [4.783, 0.92, 0.32], [6.377, 3.682, 0.32], [1.594, 6.443, 0.32], [3.188, 9.204, 0.32], [1.594, 0.92, 0.32], [3.188, 3.682, 0.32], [4.783, 6.443, 2.277], [6.377, 9.204, 2.277], [4.783, 0.92, 2.277], [6.377, 3.682, 2.277], [1.594, 6.443, 2.277], [3.188, 9.204, 2.277], [1.594, 0.92, 2.277], [3.188, 3.682, 2.277], [0.0, 5.522, 2.917], [1.594, 8.284, 2.917], [0.0, 0.0, 2.917], [1.594, 2.761, 2.917], [3.188, 5.522, 2.917], [4.783, 8.284, 2.917], [3.188, 0.0, 2.917], [4.783, 2.761, 2.917], [-0.011, 5.536, 4.859], [1.586, 8.298, 4.87], [0.005, -0.008, 4.877], [1.601, 2.776, 4.857], [3.202, 5.524, 4.877], [4.781, 8.286, 4.899], [3.192, -0.008, 4.883], [4.778, 2.751, 4.874], [4.793, 6.443, 5.504], [6.382, 9.214, 5.537], [4.792, 0.904, 5.527], [6.378, 3.687, 5.486], [1.585, 6.452, 5.46], [3.169, 9.207, 5.532], [1.595, 0.939, 5.511], [3.187, 3.672, 5.479], [1.661, 6.42, 7.391], [6.346, 3.659, 7.421], [1.594, 0.984, 7.448], [3.219, 3.739, 7.452], [4.709, 6.478, 7.506], [6.34, 9.166, 7.523], [4.83, 0.929, 7.494], [3.193, 9.143, 7.521], [3.183, 11.046, 8.043], [3.176, 5.524, 8.022], [4.767, 8.28, 8.067], [6.384, 5.533, 8.033], [4.779, 2.757, 8.035], [1.595, 2.827, 8.119], [1.563, 8.236, 8.151], [0.054, -0.007, 8.15], [4.584, 2.788, 9.922], [0.235, 5.518, 9.928], [1.492, 7.765, 10.026], [1.554, 3.318, 9.998], [0.511, 11.055, 10.03], [3.023, 0.045, 9.965], [3.778, 7.26, 10.712], [6.344, 1.97, 11.241], [6.668, 9.229, 11.562], [3.237, 3.462, 11.653], [4.394, 8.874, 12.332], [3.501, 5.648, 12.436], [3.737, -0.396, 13.897], [2.826, 7.589, 13.598], [0.811, 4.378, 13.89], [4.949, 1.616, 14.141], [4.934, 5.033, 14.342], [3.481, -0.704, 16.238], [3.979, 3.093, 15.792], [3.465, 6.85, 15.795], [0.25, 8.578, 15.23], [0.127, 1.307, 15.883], [1.111, -0.654, 16.626], [1.408, 3.265, 15.92], [1.114, 6.881, 16.64], [4.419, 8.508, 17.396], [4.286, 1.234, 17.462], [4.283, 5.056, 17.207], [0.483, 8.475, 18.434], [0.224, 0.986, 18.749], [0.36, 4.402, 17.858], [2.835, 8.415, 19.239], [2.663, 1.164, 19.393], [2.635, 4.944, 18.909], [-0.552, -0.955, 20.04], [-0.484, 3.128, 19.783], [-0.526, 6.624, 20.866], [3.246, -0.804, 20.758], [3.535, 3.213, 20.363], [3.247, 6.519, 20.734]]}, "structure_relaxed_in_r2scan": {"lattice_angstrom": [[6.377, 0.0, 0.0], [0.0, 11.045, 0.0], [-1.08, 0.604, 38.644]], "species": ["Se", "Cu", "Se", "Se", "Se", "Se", "Se", "Cu", "Cu", "Se", "Se", "Se", "Se", "Se", "Se", "Se", "Ga", "Ga", "Ga", "Ga", "Ga", "Ga", "Ga", "Ga", "N", "N", "N", "N", "N", "N", "N", "N", "Ga", "Ga", "Ga", "Ga", "Ga", "Ga", "Ga", "Ga", "N", "N", "N", "N", "N", "N", "N", "N", "Ga", "Ga", "Ga", "Ga", "Ga", "Ga", "Ga", "Ga", "N", "N", "N", "N", "N", "N", "N", "N", "Ga", "Ga", "Ga", "Ga", "Ga", "Ga", "Ga", "Ga", "N", "N", "N", "N", "N", "N", "N", "N", "Ga", "Ga", "Ga", "Ga", "Ga", "Ga", "Ga", "Ga", "N", "N", "N", "N", "N", "N", "N", "N", "Ga", "Ga", "Ga", "Ga", "Ga", "Ga", "Ga", "Ga", "N", "N", "N", "N", "N", "N", "N", "N", "Ga", "Ga", "Ga", "Ga", "Ga", "Ga", "Ga", "Ga", "N", "N", "N", "N", "N", "N", "N", "N", "Ga", "Ga", "Ga", "Ga", "Ga", "Ga", "Ga", "Ga", "N", "N", "N", "N", "N", "N", "N", "N", "Cu", "Se", "Ga", "Ga", "Ga", "Se", "Se", "Se", "Se", "Se", "Cu", "Cu", "Se", "Se", "Se", "Se", "Se", "Cu", "Cu", "Cu", "Se", "Cu", "Se", "Se", "Se", "Se", "Se", "Se", "Cu", "Cu", "Cu", "Se", "Se", "Se", "Se", "Se", "Se", "Cu", "Cu", "Cu"], "cartesian_positions_angstrom": [[1.278, 3.968, -17.002], [1.831, 7.958, -17.023], [2.14, 0.798, -16.05], [0.811, 9.944, -16.112], [4.078, 7.845, -16.452], [3.884, 4.08, -16.425], [4.384, 11.062, -16.009], [4.391, 4.319, -14.079], [4.357, 9.816, -13.989], [6.544, 5.106, -13.201], [1.587, 3.178, -13.13], [3.262, 6.248, -13.124], [2.141, 9.802, -12.757], [6.087, 11.386, -13.075], [5.1, 7.833, -13.007], [4.3, 2.11, -13.018], [1.561, 2.786, -10.724], [6.363, 5.49, -10.731], [1.65, 8.374, -10.721], [4.709, 2.722, -10.7], [3.195, 5.577, -10.722], [6.31, 0.032, -10.676], [4.829, 8.27, -10.616], [3.096, -0.069, -10.71], [1.568, 6.488, -10.139], [1.554, 0.946, -10.076], [3.156, 3.73, -10.09], [6.321, 3.654, -10.081], [3.253, 9.169, -9.96], [4.804, 6.418, -10.038], [0.03, 9.232, -10.053], [4.686, 0.886, -10.036], [1.583, 6.456, -8.133], [6.356, 3.668, -8.112], [3.173, 3.696, -8.115], [1.58, 0.927, -8.103], [4.79, 6.43, -8.081], [0.012, 9.212, -8.082], [3.208, 9.191, -8.036], [4.743, 0.906, -8.085], [3.174, 5.534, -7.483], [1.584, 2.767, -7.482], [6.386, 5.51, -7.481], [1.594, 8.277, -7.459], [3.158, 11.04, -7.444], [4.81, 8.27, -7.445], [4.76, 2.76, -7.479], [-0.016, 11.054, -7.468], [0.003, 5.518, -5.513], [1.592, 8.279, -5.499], [-0.006, 0.006, -5.504], [1.589, 2.765, -5.514], [3.181, 5.526, -5.514], [4.792, 8.279, -5.491], [3.177, 0.003, -5.492], [4.773, 2.764, -5.512], [4.782, 6.435, -4.881], [6.38, 9.21, -4.874], [4.776, 0.924, -4.878], [6.371, 3.68, -4.883], [1.591, 6.441, -4.877], [3.19, 9.201, -4.877], [1.586, 0.927, -4.876], [3.182, 3.686, -4.883], [4.783, 6.443, -2.917], [6.377, 9.204, -2.917], [4.783, 0.92, -2.917], [6.377, 3.682, -2.917], [1.594, 6.443, -2.917], [3.188, 9.204, -2.917], [1.594, 0.92, -2.917], [3.188, 3.682, -2.917], [0.0, 5.522, -2.277], [1.594, 8.284, -2.277], [0.0, 0.0, -2.277], [1.594, 2.761, -2.277], [3.188, 5.522, -2.277], [4.783, 8.284, -2.277], [3.188, 0.0, -2.277], [4.783, 2.761, -2.277], [0.0, 5.522, -0.32], [1.594, 8.284, -0.32], [0.0, 0.0, -0.32], [1.594, 2.761, -0.32], [3.188, 5.522, -0.32], [4.783, 8.284, -0.32], [3.188, 0.0, -0.32], [4.783, 2.761, -0.32], [4.783, 6.443, 0.32], [6.377, 9.204, 0.32], [4.783, 0.92, 0.32], [6.377, 3.682, 0.32], [1.594, 6.443, 0.32], [3.188, 9.204, 0.32], [1.594, 0.92, 0.32], [3.188, 3.682, 0.32], [4.783, 6.443, 2.277], [6.377, 9.204, 2.277], [4.783, 0.92, 2.277], [6.377, 3.682, 2.277], [1.594, 6.443, 2.277], [3.188, 9.204, 2.277], [1.594, 0.92, 2.277], [3.188, 3.682, 2.277], [0.0, 5.522, 2.917], [1.594, 8.284, 2.917], [0.0, 0.0, 2.917], [1.594, 2.761, 2.917], [3.188, 5.522, 2.917], [4.783, 8.284, 2.917], [3.188, 0.0, 2.917], [4.783, 2.761, 2.917], [-0.006, 5.535, 4.86], [1.59, 8.296, 4.872], [0.006, -0.011, 4.88], [1.603, 2.772, 4.857], [3.206, 5.524, 4.875], [4.783, 8.285, 4.902], [3.195, -0.011, 4.886], [4.781, 2.746, 4.873], [4.796, 6.441, 5.501], [6.386, 9.21, 5.531], [4.794, 0.902, 5.533], [6.38, 3.684, 5.48], [1.593, 6.449, 5.46], [3.172, 9.205, 5.536], [1.599, 0.937, 5.511], [3.193, 3.672, 5.472], [1.669, 6.416, 7.395], [6.354, 3.657, 7.412], [1.6, 0.975, 7.447], [3.223, 3.736, 7.439], [4.721, 6.476, 7.506], [6.342, 9.161, 7.518], [4.833, 0.918, 7.503], [3.199, 9.136, 7.529], [3.185, 11.042, 8.063], [3.189, 5.518, 8.022], [4.774, 8.276, 8.071], [6.393, 5.526, 8.022], [4.791, 2.75, 8.036], [1.606, 2.825, 8.106], [1.565, 8.231, 8.157], [0.061, -0.014, 8.146], [4.52, 2.816, 9.919], [0.204, 5.511, 9.924], [1.451, 7.755, 10.024], [1.537, 3.332, 9.968], [0.524, 11.042, 10.017], [3.032, 0.045, 9.988], [3.717, 7.237, 10.753], [6.335, 1.973, 11.188], [6.62, 9.224, 11.556], [3.202, 3.481, 11.671], [4.326, 8.898, 12.346], [3.492, 5.646, 12.497], [3.663, -0.405, 13.921], [2.846, 7.569, 13.682], [0.826, 4.314, 13.865], [4.877, 1.639, 14.123], [4.955, 5.058, 14.38], [3.519, -0.675, 16.273], [3.966, 3.111, 15.777], [3.475, 6.884, 15.862], [0.197, 8.662, 15.448], [0.16, 1.33, 15.712], [1.14, -0.504, 16.652], [1.393, 3.3, 15.938], [1.109, 6.878, 16.737], [4.438, 8.533, 17.472], [4.34, 1.277, 17.513], [4.254, 5.036, 17.176], [0.272, 7.969, 18.807], [0.209, 0.908, 18.651], [0.342, 4.576, 17.814], [2.735, 8.442, 19.25], [2.678, 1.213, 19.352], [2.678, 4.917, 18.975], [-0.54, -0.941, 20.073], [-0.426, 3.162, 19.703], [-0.514, 6.702, 20.848], [3.238, -0.758, 20.672], [3.64, 3.203, 20.459], [3.225, 6.567, 20.701]]}}], "notes_on_the_results": {"notes": ["the search could add or remove atoms at the chemical potentials given, as if from a reservoir, and the interface energy includes what that gained; had the two crystals been their only source, with pure elements left over, the same cells would give 1.39 J/m², or less if those elements reacted in turn"]}, "run_times": ["structure search with the learned potential PET-MAD (184 atoms): 756 s on 16 vCPUs (AMD EPYC).", "r²SCAN relaxation in our DFT code (184 atoms): 383 s on 16 vCPUs (AMD EPYC).", "r²SCAN single point in our DFT code (184 atoms): 973 s on 16 vCPUs (AMD EPYC)."]}